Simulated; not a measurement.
{"formula": "C3H10N2O5", "space_group": "Pna2_1", "property": "orbital make-up of the electronic states", "method": {"name": "r²SCAN+rVV10, with Löwdin's projections of the states", "program": "our DFT code", "known_error": "In our tests on 61 crystals, our DFT code and VASP agreed within 0.05 eV on a centre and 1 point on a share nine times in ten, but another choice of orbitals often changes a share by 10 to 60% of itself, and typically moves a centre by 0.1 eV, or by 0.3 for an early metal's d and 0.7 for a metal's p."}, "notes": ["Our DFT code projects the states on free atoms' orbitals, made orthogonal by Löwdin's method, and our own script averages over energy, so counts and shares are approximate.", "A shell's centre is the mean energy of the middle 80% of its filled states, over all its element's atoms, and its marks are the means around their 10% and 90% points. Its count includes its share of the bonds, so a formally empty shell has one too.", "What a shell has below the lowest energy that is counted, as in the 2s bands of N, O and F, is left out, so its count can be short.", "Energies are from the valence-band top, and states are counted down to −12 eV. A shell may have gaps between its marks, so its centre is a mean and needn't be a level. Weight in a distant band can pull a mark far out, and the centre too.", "The shares of the highest filled and the lowest empty state are means over any states that are degenerate with them. Those within 0.3 eV can differ, since a flatter band nearby can outweigh that state.", "The rest of the states lies in shells that aren't named, such as most elements' outer s, or in no orbital, as between the atoms.", "The remaining notes are on the crystal's structure and ground state.", "In a crystal of molecules, the gap in r²SCAN+rVV10 was typically 35 to 45% narrower than by G₀W₀ in our tests."], "values": {"filled_shells": {"C 2p": {"electrons_per_atom": 2.0, "centre_eV": -5.74, "lower_mark_eV": -8.7, "upper_mark_eV": -1.8}, "H 1s": {"electrons_per_atom": 0.5, "centre_eV": -7.32, "lower_mark_eV": -8.6, "upper_mark_eV": -4.5}, "O 2p": {"electrons_per_atom": 4.7, "centre_eV": -3.16, "lower_mark_eV": -7.5, "upper_mark_eV": -0.6}, "N 2p": {"electrons_per_atom": 4.2, "centre_eV": -7.21, "lower_mark_eV": -8.2, "upper_mark_eV": -4.7}}, "shares_within_0.3_eV_of_the_valence_band_top_percent": {"O 2p": 80, "C 2p": 14, "N 2p": 1, "H 1s": 1, "the rest": 4}, "shares_within_0.3_eV_of_the_conduction_band_bottom_percent": {"C 2p": 47, "O 2p": 36, "H 1s": 8, "N 2p": 1, "the rest": 9}, "shares_of_the_highest_filled_state_percent": {"O 2p": 80, "C 2p": 14, "N 2p": 2, "H 1s": 1, "the rest": 4}, "shares_of_the_lowest_empty_state_percent": {"C 2p": 45, "O 2p": 35, "H 1s": 8, "N 2p": 1, "the rest": 11}}, "structure": {"cell": {"a": 8, "b": 7.337, "c": 10.67}, "sites": [["C", "4a", 0.0089, 0.0511, 0], ["C", "4a", 0.136, 0.1603, 0.079], ["C", "4a", 0.2064, 0.5405, 0.5854], ["H", "4a", 0.0489, 0.6204, 0.9461], ["H", "4a", 0.0371, 0.6078, 0.2093], ["H", "4a", 0.0494, 0.0986, 0.2451], ["H", "4a", 0.1441, 0.809, 0.8903], ["H", "4a", 0.1619, 0.5984, 0.3364], ["H", "4a", 0.1667, 0.285, 0.0284], ["H", "4a", 0.1733, 0.6078, 0.8193], ["H", "4a", 0.1879, 0.7679, 0.2326], ["H", "4a", 0.2407, 0.1406, 0.4618], ["H", "4a", 0.2449, 0.5598, 0.1933], ["O", "4a", 0.0292, 0.0489, 0.8833], ["O", "4a", 0.0763, 0.209, 0.198], ["O", "4a", 0.0987, 0.0382, 0.5605], ["O", "4a", 0.1211, 0.5215, 0.4877], ["O", "4a", 0.1771, 0.4617, 0.6881], ["N", "4a", 0.1566, 0.6718, 0.905], ["N", "4a", 0.1569, 0.6327, 0.2421]], "relaxed_in": "r²SCAN+rVV10", "starting_structure": "a measured one from the Crystallography Open Database"}, "ground_state": {"method": "r²SCAN+rVV10", "program": "our DFT code", "energy_above_hull_meV_per_atom": 71, "magnetic_order": "none"}, "notes_on_the_results": {"notes": ["The remaining notes are on the crystal's structure and ground state.", "Its volume ends 6% smaller than in the measured structure from which it began. The calculation leaves out thermal and zero-point expansion."]}, "run_times": {"this_property": ["Our DFT code, r²SCAN+rVV10 single point with density of states (80 atoms, 36 k-points, 336-point k-mesh for the density of states): 7.2 min on 16 vCPUs (Intel Xeon)."]}}